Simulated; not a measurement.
{"formula": "MgSiO3", "space_group": "C2/c", "property": "point defect", "of": {"defect": "Co on Mg's site", "site": ["Mg", "4e", 0, 0.0976, 0.25]}, "method": {"name": "r²SCAN supercell at one k-point, searched from several starting structures in PBEsol, corrected for its size, and set against HSE06's band edges", "program": "VASP 6.6.1, with our DFT code for the band edges and the permittivity, and pydefect 0.10.1 for the correction", "known_error": "Twenty-nine levels of Ti to Cu, nearly all in tetrahedral semiconductors, were 0.2 eV from measured ones on average, but both in gaps of over 3.5 eV were 0.8 too high; formation energies were 0.5 eV off for Schottky and Frenkel pairs, nearly all in halides, and a like calculation of neutral oxygen vacancies was 0.8 eV off."}, "notes": ["The remaining notes are on the crystal's structure and ground state.", "The gap in r²SCAN is typically 20 to 30% too narrow, by our tests."], "caution": "Some of these results are doubtful; see the notes after them.", "structure": {"cell": {"a": 10.064, "b": 8.719, "c": 5.309, "beta": 112.5}, "sites": [["Mg", "4e", 0, 0.0976, 0.25], ["Mg", "4e", 0, 0.7378, 0.25], ["Si", "8f", 0.2081, 0.4097, 0.2039], ["O", "8f", 0.1183, 0.0931, 0.6647], ["O", "8f", 0.1222, 0.2521, 0.1579], ["O", "8f", 0.1513, 0.4709, 0.8827]], "relaxed_in": "r²SCAN", "starting_structure": "a calculated one from the Materials Project"}, "values": {"host_band_gap_eV": 6.58, "stable_charges": [2, 1, 0, -1], "further_charges_may_be_stable": true, "transition_levels": [{"charges": "+2/+1", "above_valence_band_eV": 0.06, "below_conduction_band_eV": 6.52}, {"charges": "+1/0", "above_valence_band_eV": 1.96, "below_conduction_band_eV": 4.62}, {"charges": "0/-1", "above_valence_band_eV": 5.67, "below_conduction_band_eV": 0.91}], "formation_energy_with_fermi_level_at_valence_band_top_eV": {"+2": -1.54, "+1": -1.48, "0": 0.48, "-1": 6.15}, "formation_energy_with_fermi_level_in_mid_gap_eV": 0.48, "growth_for_these_energies": {"favours_the_defect": "most", "chemical_potentials_from_elements_at_0_K_eV": {"Co": 0.0, "Mg": -3.86}, "in_equilibrium_with": ["elemental Co", "solid SiO₂ from the Materials Project", "solid Mg₂SiO₄ from the Materials Project", "solid Co₃O₄ from the Materials Project"]}, "unpaired_electrons": {"+2": 1, "+1": null, "0": 3, "-1": 2}, "capture_of_a_carrier": {"charge_before": 1, "captures": "electron", "zero_phonon_line_eV": 4.62, "relaxation_energy_eV": 0.92, "mean_phonon_energy_meV": 93, "huang_rhys_factor": 9.8, "classical_barrier_to_nonradiative_capture_eV": 3.75, "emission_peak_if_radiative_eV": 3.71, "emission_width_at_300_K_eV": 0.71}}, "ground_state": {"method": "r²SCAN", "program": "our DFT code", "energy_above_hull_meV_per_atom": 7, "magnetic_order": "none"}, "notes_on_the_results": {"notes": ["Charges from +3 to −1 were calculated, in a supercell of 80 atoms whose images lie 10.1 Å apart. There, at one mean-value k-point, away from Γ, VASP relaxed 29 defect structures with PBEsol, and then, with r²SCAN, the best at each charge that the defect held. A relaxation stops, often at its first step in the second functional, once it is predicted to gain under 4 meV more in the first or 8 meV in the second, and that gain is counted. One that runs out of steps may have up to 50 meV left. The size correction (after Kumagai and Oba) uses a static permittivity of 6.0 to 7.0 by axis. Of two sites it is on the one that is lowest at a charge of +1, by 0.42 eV in PBEsol. Its other charges were started only there, and on another site its levels may differ.", "Aligned by the mean electrostatic potential, HSE06's valence-band top lies 0.87 eV below r²SCAN's, and its conduction-band bottom 0.24 eV above r²SCAN's, whose gap is 5.47 eV with the supercell's settings. Unless it is said below, a deep level stays put while those edges move, so its depth changes by that edge's shift.", "At a charge of +1, with four unpaired electrons and 80% of the atoms' spin on one Co, it has 6 O at 1.92 to 2.15 Å, where Mg had 6 O at 2.01 to 2.19 Å. At a charge of 0, with three unpaired electrons and 91% of the atoms' spin on one Co, it has 6 O at 2.01 to 2.21 Å, where Mg had 6 O at 2.01 to 2.19 Å. At a charge of +2, with one unpaired electron and 69% of the atoms' spin on one Co, it has 6 O at 1.87 to 2.00 Å, where Mg had 6 O at 2.01 to 2.19 Å. At a charge of −1, with two unpaired electrons and 95% of the atoms' spin on one Co, it has 6 O at 2.13 to 2.29 Å, where Mg had 6 O at 2.01 to 2.19 Å.", "At a charge of +1 the defect can capture an electron from the conduction-band bottom, which frees 4.62 eV. The atoms then move, by 1.2 amu^½ Å in mass-weighted distance, and give 0.92 eV to phonons, so the emission peaks at 3.71 eV. Of that relaxation, 0.44 eV is the correction for the cell's size, mostly for the ions' polarisation beyond it. The motion and its forces are only those within the cell. By the forces that set off that motion, the phonons' mean energy is 93 meV, and so the Huang–Rhys factor is 9.8. That makes the band 0.69 eV wide at half its height in the cold, and 0.71 eV at 300 K. The two states' parabolas cross 3.7 eV up, which is the classical barrier to capture without light. Any error in HSE06's gap passes into these energies. Stiff modes rule the phonons' mean energy, so the Huang–Rhys factor is a lower bound. This isn't the light of a transition within Co's own d or f shells, which wasn't calculated. In our tests in GaN, this method's emission peaks were 0.15 to 0.9 eV too low.", "Where Co has a partly filled d or f shell, its levels are less sure, since r²SCAN misplaces such a shell. The spin isn't settled, since with no unpaired electrons the charge of +1 lies only about 0.01 eV higher than with four. At a charge of +3 a state with two unpaired electrons lay lowest in PBEsol, but had some of its charge in a band. So the one that was kept, with no unpaired electrons, may be an excited state, and that charge more stable than it seems. That near the valence-band top, and at so high a charge, (+2/+1) may not lie in the gap at all, given the error of the correction for the cell's size.", "With the Fermi level at the valence-band top, the formation energy is −0.33 eV at a charge of +3. By these runs that charge is never stable, and in a larger cell the defect may not keep it.", "O₂ is taken as no richer than at 1000 K and 1 bar, and all else is at 0 K. With the Fermi level less than 1.48 eV above the valence-band top, or less than 0.43 eV below the conduction-band bottom, its energy is below zero, so it would form until it had pushed the Fermi level back.", "The level (+2/+1) lies inside r²SCAN's own valence band, and would leave the gap if it moved with that edge to HSE06's. By this method, the last hole at a charge of +2 is bound hardly more deeply, if at all, than one that traps itself in the perfect crystal, which gains 0.91 eV with its self-interaction avoided. So it may belong or pass to the host, and that charge may not be stable. Only the nearest neighbours are listed, so longer bonds may be left out. HSE06 often makes so wide a gap too narrow, by a few tenths of an eV or, in the widest, by over 2 eV, so levels may lie further from one edge or both than is given, and one just inside the true gap may be missed. The edges' error also passes into the formation energies of charged states, and of those with a shallow or localised carrier.", "The remaining notes are on the crystal's structure and ground state.", "The crystal lies 7 meV per atom above another structure of this formula, a measured one (COD 1548551) in space group P2_1/c."]}, "run_times": {"this_property": ["Our DFT code, r²SCAN single point (20 atoms, 45 k-points): 10 s on 4 vCPUs (AMD EPYC 7R43).", "Our DFT code, HSE06 single point with band energies (20 atoms, 30 k-points, bands at 1 k-point): 41 s on 16 vCPUs (AMD EPYC).", "Our DFT code, r²SCAN single point with band energies (20 atoms, 100 k-points, bands at 4 k-points): 12 s on 4 vCPUs (AMD EPYC).", "Our DFT code, r²SCAN DFPT Γ-point phonons, permittivity and Born charges with their ground state (20 atoms, 45 k-points, further k-points of its own for the field's response): 2.0 min on 4 vCPUs (Intel Xeon Platinum 8488C).", "pydefect, finite-size charge corrections, 34 runs: 2 to 3 s each on 4 vCPUs (AMD EPYC), summing to 84 s.", "Its runs, timed or not, include those on the perfect crystal, and any on an element, but not those behind its hull of competing phases."]}}